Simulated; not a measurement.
{"formula": "BaMgSnAs2", "space_group": "Cmc2_1", "property": "band gap", "method": {"name": "HSE06, without phonons or spin–orbit coupling, but for the values that name the coupling", "program": "dft", "known_error": "In our tests on 150 semiconductors to which it gave 1 to 4 eV, HSE06 missed the measured gap by 0.3 eV on average, and was up to about 1 eV too narrow in ionic ones."}, "notes": ["HSE06's band edges were sought on its k-mesh, at points where the ground state's bands lie at or near their edges, and where its own levels pointed to a narrower gap. So a place that symmetry doesn't fix is usually taken from those bands, and is only rough.", "The change that spin–orbit coupling makes to the gap is from HSE06 made self-consistent with it.", "Coordinates of k are in the reciprocal axes of the conventional cell."], "caution": "The crystal's structure or ground state is in some doubt; see the notes after the results.", "structure": {"cell": {"a": 4.304, "b": 15.207, "c": 9.142}, "sites": [["Ba", "4a", 0, 0.18, 0], ["Mg", "4a", 0, 0.4167, 0.18], ["Sn", "4a", 0, 0.0912, 0.378], ["As", "4a", 0, 0.1809, 0.6379], ["As", "4a", 0, 0.4819, 0.4474]], "relaxed_in": "r²SCAN+rVV10", "starting_structure": "a calculated one from the Open Quantum Materials Database"}, "values": {"band_gap_eV": 1.2, "gap_type": "indirect", "valence_top_at": "near k = (0, 0, 0.4)", "conduction_bottom_at": "zone-boundary point k = (0, 1, 0)", "least_direct_gap_eV": 1.56, "least_direct_gap_at": "near k = (0, 0.41, 0.28)", "band_gap_with_spin_orbit_eV": 1.17, "least_direct_gap_with_spin_orbit_eV": 1.51}, "ground_state": {"method": "r²SCAN+rVV10", "program": "dft", "energy_above_hull_meV_per_atom": 59, "band_gap_eV": 0.95, "band_gap_with_spin_orbit_eV": 0.93, "magnetic_order": "none"}, "notes_on_the_results": {"notes": ["The remaining notes are on the crystal's structure and ground state.", "The crystal's relaxation moved far from the starting structure."]}, "run_times": {"this_property": ["HSE06 single point with band energies, 2 runs (10 atoms): 16 s (20 k-points, bands at 2 k-points) and 34 s (60 k-points, bands at 6 k-points) on 16 vCPUs (AMD EPYC).", "HSE06+SOC single point with band energies (10 atoms, 20 k-points, bands at 2 k-points): 1.9 min on 16 vCPUs (AMD EPYC).", "Together these used 45 vCPU-minutes."]}}